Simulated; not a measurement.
{"formula": "BiAs3S6", "space_group": "P2_1/m", "property": "Seebeck coefficient against doping and temperature", "of": {"carriers": "holes"}, "method": {"name": "Boltzmann equation at a constant relaxation time, on HSE06's bands with spin–orbit coupling, as our own script fitted them to its levels and r²SCAN's", "program": "The DFT code and BoltzTraP2 26.3.1", "known_error": "In our tests on 16 doped crystals with gaps under 1 eV in r²SCAN, it missed 66 measured coefficients by 20 μV/K in the median, and nine in ten by under 70. Our checks add no k-points between the lines that a note describes, so a value can occasionally be off by several times what they show, above all where many bands cross near an edge, as in a supercell."}, "notes": ["Each mass is that of one parabolic band with as many holes and the same conductivity or Seebeck coefficient.", "The values without an axis are for grains of all orientations side by side. In so low a symmetry the axes are the conductivity's principal ones, which are found anew at each doping and temperature.", "While one sign of carrier conducts, the coefficient depends on how the relaxation time changes with energy, and not on its length. The second set of values has scattering in proportion to the density of states, which in doped crystals missed measurements by more, nearly always falling short, and sometimes had the wrong sign.", "The highest power factor is sought among the dopings of 10¹⁷ to 10²¹ per cm³ that give the coefficient the carriers' own sign, and leave the Fermi level within 0.5 eV of the gap.", "Doping only moves the Fermi level in the static crystal's bands, which is crude at 10²¹ per cm³. Phonon drag and polarons are left out, and whether the crystal can be so doped or so heated isn't calculated."], "caution": "Some of these results are doubtful; see the notes after them.", "values": {"net_doping_per_cm3": [1e+18, 1e+19, 1e+20, 1e+21], "seebeck_coefficient_microvolt_per_K": {"300 K": [577, 380, 189, 28], "600 K": [651, 453, 257, 83], "900 K": [675, 504, 307, 132]}, "seebeck_coefficient_with_scattering_by_density_of_states_microvolt_per_K": {"300 K": [529, 332, 146, 7], "600 K": [608, 410, 215, 45], "900 K": [587, 458, 262, 87]}, "seebeck_coefficient_by_axis_microvolt_per_K": {"best conducting": {"300 K": [582, 384, 193, 31], "600 K": [656, 457, 261, 88], "900 K": [673, 510, 314, 140]}, "second": {"300 K": [564, 366, 176, 22], "600 K": [637, 439, 243, 69], "900 K": [675, 484, 287, 105]}, "third": {"300 K": [607, 409, 215, 30], "600 K": [672, 474, 276, 90], "900 K": [686, 521, 324, 144]}}, "conductivity_over_relaxation_time_1e18_per_ohm_m_s": {"300 K": [0.029, 0.29, 2.7, 16], "600 K": [0.022, 0.22, 2.1, 14], "900 K": [0.017, 0.17, 1.6, 13]}, "conductivity_over_relaxation_time_by_axis_1e18_per_ohm_m_s": {"best conducting": {"300 K": [0.049, 0.49, 4.7, 29], "600 K": [0.038, 0.38, 3.6, 25], "900 K": [0.031, 0.3, 3.0, 24]}, "second": {"300 K": [0.031, 0.3, 2.8, 13], "600 K": [0.021, 0.2, 1.9, 12], "900 K": [0.015, 0.15, 1.4, 10]}, "third": {"300 K": [0.007, 0.07, 0.72, 5.8], "600 K": [0.0064, 0.064, 0.63, 4.9], "900 K": [0.0056, 0.055, 0.54, 4.5]}}, "undoped_seebeck_coefficient_microvolt_per_K": {"600 K": -438, "900 K": -308}, "undoped_seebeck_coefficient_with_scattering_by_density_of_states_microvolt_per_K": {"600 K": -827, "900 K": -578}, "undoped_seebeck_coefficient_by_axis_microvolt_per_K": {"best conducting": {"600 K": -576, "900 K": -409}, "second": {"600 K": -367, "900 K": -207}, "third": {"600 K": 525, "900 K": 372}}, "undoped_conductivity_over_relaxation_time_1e18_per_ohm_m_s": {"600 K": 5.1e-05, "900 K": 0.0046}, "undoped_conductivity_over_relaxation_time_by_axis_1e18_per_ohm_m_s": {"best conducting": {"600 K": 0.00011, "900 K": 0.01}, "second": {"600 K": 3.2e-05, "900 K": 0.0025}, "third": {"600 K": 1.3e-05, "900 K": 0.0011}}, "undoped_carriers_of_each_sign_per_cm3": {"600 K": 720000000000000.0, "900 K": 8.1e+16}, "fermi_level_below_the_valence_band_top_eV": {"300 K": [-0.11, -0.05, 0.02, 0.15], "600 K": [-0.28, -0.16, -0.04, 0.14], "900 K": [-0.48, -0.3, -0.11, 0.11]}, "conductivity_mass_in_electron_masses": {"300 K": [0.98, 0.98, 1.0, 1.8], "600 K": [1.3, 1.3, 1.4, 2.0], "900 K": [1.7, 1.7, 1.7, 2.2]}, "seebeck_mass_in_electron_masses": {"300 K": [1.9, 1.9, 1.9, 0.95], "600 K": [1.7, 1.7, 1.7, 1.5], "900 K": [1.7, 1.7, 1.7, 1.7]}, "highest_power_factor_over_relaxation_time_1e10_W_per_m_K2_s": {"300 K": 10, "600 K": 16, "900 K": 23}, "doping_at_that_power_factor_per_cm3": {"300 K": 1e+20, "600 K": 3e+20, "900 K": 5e+20}, "seebeck_coefficient_at_that_power_factor_microvolt_per_K": {"300 K": 165, "600 K": 181, "900 K": 172}, "gap_of_these_bands_eV": 1.26}, "structure": {"cell": {"a": 11.305, "b": 3.684, "c": 11.521, "beta": 108.84}, "sites": [["Bi", "2e", 0.1751, 0.25, 0.0098], ["As", "2e", 0.3634, 0.25, 0.4468], ["As", "2e", 0.6052, 0.25, 0.1347], ["As", "2e", 0.9177, 0.25, 0.6611], ["S", "2e", 0.1402, 0.25, 0.4805], ["S", "2e", 0.2471, 0.25, 0.8016], ["S", "2e", 0.5612, 0.25, 0.4012], ["S", "2e", 0.603, 0.25, 0.9392], ["S", "2e", 0.7458, 0.25, 0.7227], ["S", "2e", 0.9775, 0.25, 0.1246]], "relaxed_in": "r²SCAN+rVV10", "starting_structure": "a calculated one from the Alexandria database"}, "ground_state": {"method": "r²SCAN+rVV10", "program": "dft", "energy_above_hull_meV_per_atom": 59, "magnetic_order": "none"}, "notes_on_the_results": {"notes": ["The bands are r²SCAN's, corrected by a fit to HSE06's own levels at 36 k-points. Near the edges the fit misses a point that is left out of it by about 4 meV, on average.", "The bands have a gap of 1.26 eV, against a gap of 0.90 eV in r²SCAN with spin–orbit coupling.", "Within 0.3 eV of their top, the valence bands have maxima at a point near k = (0.5, 0.15, −0.5) (2 valleys) and at a point near k = (0, 0.1, 0.5) (2 valleys, 0.19 eV lower). Here k is in the reciprocal axes of the conventional cell. Valleys with a barrier of under 15 meV between them count as one. Where two bands cross, the interpolation can make the crossing look like a valley.", "The sums count the calculated bands' states within 1.2 eV of the band edges, with BoltzTraP2's limit on the Fermi function's argument (fd._FD_XMAX) set to 60. For the second set, our script finds the mean squared velocity at each energy in bins of 0.005 meV, on up to eight randomly shifted k-meshes.", "BoltzTraP2 interpolated the bands from 593 k-points that symmetry leaves distinct, and misses further points near the edges by about 1 meV. The crystal's lattice planes lie up to 10.9 Å apart, so each k-point near a band edge was put on a line of 12 across the zone, at right angles to those planes. As a check, the sums were repeated with lines of half as many, and with a Fourier series that is smoother from one line to the next, each time with other random shifts. That changes the given tables of Seebeck coefficients and conductivities by 1% or less, with a coefficient's size taken as at least 86 μV/K and at most 500.", "The undoped crystal's own electrons and holes change the coefficient by 10 μV/K or more up to 10¹⁸ per cm³ at 900 K, and the second set's often at heavier doping and lower temperature too. Those values hang on the gap, and on giving electrons and holes the same relaxation time.", "The undoped values hang on the gap, and the coefficient above all on the assumption that electrons and holes have the same relaxation time. At 600 and 900 K they hold only for a perfect crystal, since a real one's defects can outnumber so few carriers. At 300 K so few carriers cross the gap that they aren't given.", "The remaining notes are on the crystal's structure and ground state.", "Spin–orbit coupling narrows the gap in r²SCAN+rVV10 little, if at all. In our tests on such compounds of Pb, Bi or Po, that gap was typically 20 to 30% narrower than HSE06's, which may itself be too wide."]}, "run_times": {"this_property": ["r²SCAN single point (20 atoms, 24 k-points): 9 s on 4 vCPUs (AMD EPYC).", "r²SCAN single point (20 atoms, 90 k-points): 8 s on 16 vCPUs (AMD EPYC).", "r²SCAN single point with band energies, 2 runs (20 atoms, 24 k-points): 8 s (bands at 20 k-points) and 13 s (bands at 59 k-points) on 16 vCPUs (AMD EPYC).", "r²SCAN+SOC single point with band energies, 9 runs (20 atoms, 24 k-points): from 16 s (bands at 8 k-points) to 60 s (bands at 69 k-points) on 16 vCPUs (AMD EPYC), summing to 6.6 min.", "Gaussian-process model of a hybrid's correction to the bands, 3 runs: 2 to 3 s each on 4 vCPUs (Intel Xeon), summing to 8 s.", "HSE06+SOC single point with band energies, 5 runs (20 atoms, 15 k-points, bands at 6 k-points, light settings): 78 to 91 s each on 32 vCPUs (AMD EPYC), summing to 6.9 min.", "r²SCAN+SOC single point with band energies, 3 runs (20 atoms, 24 k-points): from 62 s to 1.9 min (both of those: bands at 72 k-points) on 16 vCPUs (Intel Xeon), summing to 4.1 min.", "BoltzTraP2, band interpolation and Boltzmann transport, 3 runs (20 atoms, 13 bands): from 9 s to 11 s (both of those: 593 irreducible k-points) on 4 vCPUs (AMD EPYC), summing to 30 s.", "BoltzTraP2, band interpolation and search for valleys (20 atoms, 13 bands, 384 irreducible k-points): 3 s on 4 vCPUs (AMD EPYC).", "Together these used 6.7 vCPU-hours."]}}